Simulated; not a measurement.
{"formula": "PrPt2B2C", "space_group": "I4/mmm", "property": "relaxed structure and formation energy", "method": {"name": "r²SCAN", "program": "our DFT code", "known_error": "On compounds of trivalent lanthanides with 4f in the core in our tests, it missed measured volumes by 1.5% and five formation enthalpies by 0.1 eV per atom on average. Its competing phases and elements may have used one too. Put on one zero, their energies agreed within 0.13 meV per atom in nine of ten, but about one magnetic run in fifty ended in another state."}, "notes": ["A learned potential took the relaxation's first steps, and DFT finished it. No distortion of lower symmetry was looked for, except any that an order of spins or orbitals brings, so the crystal may be unstable against one.", "The values with spin–orbit coupling rest on a further run, with no atom moved. All the others leave it out. In our tests on six compounds, our DFT code and VASP differed by 0.01 eV per atom on average in the coupling's effect on the formation energy. The coupling's change in the states at the Fermi level is from a coarse mesh of k-points, which in our tests left it up to 0.06 per eV per atom off.", "The hull is built from a list of measured and predicted phases of these elements, in the same method. Most of those were relaxed by a learned potential and then loosely by DFT, which in a few left the potential's cell as it was.", "The states at the Fermi level are averaged over about 0.1 eV.", "Our list of phases has no other structure of this formula, so none was compared.", "Pr is calculated as trivalent, with its 4f electrons held in the core, so their moment and levels are left out. Its PAW file is pslibrary's, regenerated with an added f projector that was set by agreement with VASP.", "Holding 4f in the core leaves false steps in formation energy from one lanthanide to the next. The energy above the hull mostly cancels these steps. A frozen 4f shell overstates the lanthanides' contraction. In our r²SCAN tests against measured cells, insulators' volumes were typically 2% too large with Pr or Nd and 1 to 2% too small with Dy to Tm, against 0.5% too large with Y, La or Lu.", "Its values with spin–orbit coupling are our DFT code's without it, plus the changes that VASP finds in r²SCAN, since our DFT code can't add it with our PAW files that hold 4f electrons in the core."], "structure": {"cell": {"a": 3.857, "c": 10.762}, "sites": [["Pr", "2a", 0, 0, 0], ["Pt", "4d", 0, 0.5, 0.25], ["B", "4e", 0, 0, 0.3622], ["C", "2b", 0, 0, 0.5]], "relaxed_in": "r²SCAN", "before_relaxation": {"source": "a calculated one from the Materials Project", "space_group": "I4/mmm", "cell": {"a": 3.874, "c": 10.807}, "sites": [["Pr", "2a", 0, 0, 0], ["Pt", "4d", 0, 0.5, 0.25], ["B", "4e", 0, 0, 0.3627], ["C", "2b", 0, 0, 0.5]]}}, "values": {"formation_energy_eV_per_atom": -0.694, "energy_above_hull_meV_per_atom": 13, "band_gap_eV": 0.0, "states_at_fermi_level_per_eV_per_atom": 0.35, "unenhanced_sommerfeld_coefficient_mJ_per_K2_per_mol_of_atoms": 0.82, "density_g_per_cm3": 11.71, "volume_Å3_per_atom": 13.34, "magnetic_order_without_4f_moments": "none", "formation_energy_with_spin_orbit_eV_per_atom": -0.67, "band_gap_with_spin_orbit_eV": 0.0, "states_at_fermi_level_with_spin_orbit_per_eV_per_atom": 0.34, "dimensions_of_bonding": 3, "is_polar": false, "nearest_neighbours_Å": {"B–C": 1.48, "Pt–B": 2.28, "Pr–C": 2.73}, "neighbours": {"Pr": "4 C at 2.73 Å, 8 B at 3.10 Å, 8 Pt at 3.31 Å and 4 Pr at 3.86 Å", "Pt": "4 B at 2.28 Å, 4 Pt at 2.73 Å and 4 Pr at 3.31 Å [PtB₄ tetrahedron, angles 106 to 116°]", "B": "1 C at 1.48 Å and 4 Pt at 2.28 Å", "C": "2 B at 1.48 Å (180° apart) and 4 Pr at 2.73 Å"}, "lowest_mixture_of_other_formulas": [{"formula": "PrPt3B", "space_group": "P4mm", "share_of_atoms": 0.333, "formation_energy_eV_per_atom": -0.939, "structure_is_from": "the Materials Project"}, {"formula": "PrPt2B", "space_group": "P6_222", "share_of_atoms": 0.267, "formation_energy_eV_per_atom": -0.998, "structure_is_from": "the Materials Project"}, {"formula": "PrB6", "space_group": "Pm-3m", "share_of_atoms": 0.233, "formation_energy_eV_per_atom": -0.549, "structure_is_from": "the Materials Project"}, {"formula": "C", "share_of_atoms": 0.167}], "energy_above_that_mixture_meV_per_atom": 13}, "measured": ["Measurements find no magnetic order, on single crystals and polycrystals (Durán et al., Physical Review B, 2006). The calculation holds the 4f electrons of Pr in the core, and so leaves out their moments.", "The measured superconducting critical temperature is about 6 K, by resistivity and magnetic susceptibility, on a single crystal (Durán et al., Physical Review B, 2006).", "Measured: band gap 0 eV (LuNi2B2C type, a metal, no gap)."], "notes_on_the_results": {"notes": ["The formation energy is relative to double hcp Pr, fcc Pt, α-rhombohedral B and graphite.", "The relaxed crystal is itself among the listed phases, one from the Materials Project, and the Materials Project or the COD lists a sample in its space group.", "No lower state came from starting with parallel spins."]}, "run_times": {"relaxation_and_ground_state": ["Our DFT code, r²SCAN single point, 5 runs (6 atoms): from 7 s (400 k-points, spin-polarised, light settings) to 10 s (1,125 k-points) on 4 vCPUs (AMD EPYC), summing to 40 s.", "Our DFT code, r²SCAN relaxation (6 atoms, 512 k-points, 5 steps): 14 s on 4 vCPUs (AMD EPYC).", "Our DFT code, r²SCAN single point with band energies (6 atoms, 576 k-points, bands at 256 k-points): 17 s on 4 vCPUs (AMD EPYC)."]}}